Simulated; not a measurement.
{"formula": "Sc2O3", "space_group": "Ia-3", "property": "refractive index and optical absorption", "method": {"name": "r²SCAN by independent particles, moved to HSE06's gap, without excitons, local fields, phonons or spin–orbit coupling", "program": "our DFT code", "known_error": "In our tests on 54 crystals with direct gaps over 1.2 eV, it missed the refractive index measured below the gap by 3% on average, while Abbe numbers were about a quarter too high, and absorption near the edge was often only half the measured."}, "notes": ["The remaining notes are on the crystal's structure and ground state.", "The gap in r²SCAN is typically 20 to 30% too narrow, by our tests."], "caution": "The crystal's structure or ground state is in some doubt; see the notes after the results.", "structure": {"cell": {"a": 9.836}, "sites": [["Sc", "8a", 0, 0, 0], ["Sc", "24d", 0.2859, 0, 0.25], ["O", "48e", 0.0955, 0.1415, 0.6311]], "relaxed_in": "r²SCAN", "starting_structure": "a measured one from the Crystallography Open Database"}, "values": {"refractive_index_at_long_wavelengths": 1.98, "electronic_permittivity": 3.91, "refractive_index_at_589_nm": 2.01, "abbe_number": 41, "onset_of_direct_absorption_at_1_per_μm_eV": 6.26, "onset_above_band_gap_eV": 0.56, "onset_of_direct_absorption_at_10_per_μm_eV": 6.46, "direct_absorption_at_589_nm_per_μm": 0, "efficiency_of_an_ideal_solar_cell_0.5_μm_thick_by_direct_absorption_percent": 0.0}, "measured": ["The measured refractive index is 1.994, for light of 589.3 nm, by refraction through a prism, on a single-crystal fibre (Medenbach et al., Journal of Optics A: Pure and Applied Optics, 2001).", "An index that is measured with visible or near-infrared light lies above its long-wavelength limit, and the more so the nearer the light is to the gap.", "Measured: electronic permittivity 3.96 (square of refractive index).", "Measured: electronic permittivity 4 (square of refractive index).", "Measured: refractive index 1.99.", "Measured: refractive index 1.994 (at 589 nm).", "Measured: refractive index 1.88 (at 550 nm)."], "ground_state": {"method": "r²SCAN", "program": "our DFT code", "energy_above_hull_meV_per_atom": 0, "magnetic_order": "none"}, "notes_on_the_results": {"notes": ["Every transition is moved up by 1.26 eV, which makes the least direct gap 5.69 eV, as in HSE06. That is also its band gap.", "The transition across r²SCAN's least direct gap, at Γ, is forbidden or nearly so: its Kane energy 2|p|²/m is under 0.01 eV. The first transition at that point whose mean Kane energy is 1 eV or more lies 0.68 eV higher.", "Direct absorption that is under 1 per μm, but can still matter in a thick piece, begins at the least direct gap of 5.69 eV.", "Up to 13 eV, the mean ε₂, smoothed, has peaks of 5.5 at 7.1 eV, 6.0 at 8.3 eV and 9.0 at 9.8 eV.", "The onsets share the error of HSE06's gap. In our tests on crystals other than halides to which it gave 4 to 6 eV, HSE06 missed 14 measured band gaps by 0.4 eV on average, nearly always too narrow, and 28 edges of absorption by as much, either way.", "The remaining notes are on the crystal's structure and ground state.", "Only estimates put some other structures of this formula higher, so one may still be lower. They rest partly on a stored DFT result in ABINIT's r²SCAN, shifted by a fit to the scale of our DFT code's r²SCAN, and partly on a structure that a learned potential relaxed, and DFT didn't."]}, "run_times": {"this_property": ["Our DFT code, HSE06 single point with band energies (40 atoms, 3×3×3 k-mesh, bands at 1 k-point): 2.2 min on 16 vCPUs (AMD EPYC).", "Our DFT code, r²SCAN single point with independent-particle optics, 2 runs (40 atoms, 32 k-points): 33 s (1 k-point for the optics, 145 empty bands) and 7.5 min (188 empty bands) on 4 vCPUs (AMD EPYC).", "Together these used 67 vCPU-minutes."]}}